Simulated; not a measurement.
{"formula": "Ag2SiS3", "space_group": "Cmc2_1", "property": "band gap under pressure", "method": {"name": "r²SCAN, from cells of slightly less and more volume with the shape and atoms relaxed, at 0 K", "program": "dft", "known_error": "In our tests of r²SCAN on nine mostly stiff crystals without moments, the gap's dE/d ln V was on average 1.0 eV from the measured one and its dE/dP 7 meV per GPa, though a soft crystal's error per GPa can be many times that."}, "notes": ["The remaining notes are on the crystal's structure and ground state.", "r²SCAN puts Cu's and Ag's filled d levels too high, so such a compound's gap is typically 0.6 to 1.1 eV too narrow, and can close."], "caution": "Some of these results are doubtful; see the notes after them.", "values": {"gap_slope_with_pressure_meV_per_GPa": null, "gap_slope_with_log_volume_eV": null, "least_direct_gap_slope_with_log_volume_eV": -2.09, "hydrostatic_bulk_modulus_GPa": 54.3}, "structure": {"cell": {"a": 11.546, "b": 7.055, "c": 6.28}, "sites": [["Ag", "8b", 0.1482, 0.1353, 0], ["Si", "4a", 0, 0.3463, 0.472], ["S", "4a", 0, 0.3707, 0.8288], ["S", "8b", 0.1537, 0.2077, 0.3953]], "relaxed_in": "r²SCAN", "starting_structure": "a calculated one from the Open Quantum Materials Database"}, "ground_state": {"method": "r²SCAN", "program": "dft", "energy_above_hull_meV_per_atom": 12, "band_gap_eV": 1.7, "magnetic_order": "none"}, "notes_on_the_results": {"notes": ["With 2% less and more volume (steps of 0.02 in ln V), and the shape and atoms relaxed, the pressure changes by +1.12 and −1.05 GPa, which is a bulk modulus of 54.3 GPa. Each 1% of volume changes a by 0.67%, b by 0.05% and c by 0.29%.", "The r²SCAN gap changes by −2 meV when squeezed and by −13 meV when stretched. Those make no single slope. The squeezed side alone gives a dE/d ln V of 0.11 eV and the stretched side −0.63, and neither counts as a result.", "The least direct gap changes by +40 meV when squeezed and by −43 meV when stretched, so its dE/d ln V is −2.09 eV and its dE/dP is 38.5 meV per GPa.", "The remaining notes are on the crystal's structure and ground state.", "Another structure of this formula, one from the Materials Project in space group P2_1/c, lies 9 meV per atom below the crystal."]}, "run_times": {"this_property": ["r²SCAN relaxation in a fixed cell, 8 runs (12 atoms, 160 k-points): from 10 s (1 step) to 26 s (6 steps) on 16 vCPUs (AMD EPYC), summing to 2.3 min.", "r²SCAN single point with band energies, 3 runs (12 atoms): from 19 s (36 k-points, bands at 39 k-points) to 22 s (36 k-points, bands at 40 k-points) on 4 vCPUs (AMD EPYC), summing to 61 s.", "Together these used 41 vCPU-minutes."]}}